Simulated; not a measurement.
{"what": "The passage of one Rh atom through monolayer 1H-WS₂ with one S vacancy in the upper face.", "series": ["Metals through monolayer 1H-WS₂ with one S vacancy in the upper face (the metal changes)", "Rh through openings in monolayer 1H-WS₂ (the opening changes)", "Rh through sheets with one chalcogen vacancy in the upper face (the sheet changes)"], "method": "Plane-wave PAW DFT in our DFT code, with a smooth cutoff about 450 eV, Gaussian smearing of 0.01 eV, a dipole correction and a search for lower electronic states at each minimum and top. Structures, and every value that names no other method, are from r²SCAN+rVV10 on Γ alone, at its own lattice constant. The values of HSE06+rVV10, rev-vdW-DF2, RPBE are single points at those structures, and not their own minima or saddles. HSE06's rVV10 has our DFT code's own fitted damping. RPBE has no dispersion. Each value under energies includes the change that r²SCAN+rVV10 gave on a Γ-centred 3×3 k-mesh. The periodic cell is neutral, with one guest, and the sheet free-standing, with no substrate, metal film or field. Energies are static, with no zero-point or thermal terms, and with collinear spin and no spin–orbit coupling.", "search": "The learned potential PET-MAD-S 1.6 proposed the structures: it dropped the atom on up to ten spots of each face (or of one, where they're alike) and put it at 16 random places in the sheet, all within 2.4 Å of the defect's middle, and relaxed 14 ways through, of which 1 had its minima relaxed in DFT. The minima and tops given here were then relaxed in r²SCAN+rVV10, with every atom free and the cell fixed, the tops by a climbing elastic band. The atom was also dropped into the widest channel in r²SCAN+rVV10 itself. The path is the lowest over all those hops, which may be joined through copies by symmetry. Hops that looked far lower than the highest weren't climbed. No path was tried on which the atom stays behind in place of one of the sheet's, so a lower route may exist.", "lab_check": "The barriers are unchecked, as we found no measured one for a metal's passage through a known opening. Against related measurements, mostly on supported sheets or bulk crystals, r²SCAN+rVV10 missed two of our marks. Taking a top under the free atom's energy plus 0.3 eV as passable, it gave 4 of 5 reported outcomes (3 of them inferred with DFT's help), but not the only one that was blocked, Au at bilayer silica. For K on graphene it gave a binding 46% (0.46 eV) stronger, and a height just over 7% lower, than those on graphite, against marks of 25% and 7%. It met our marks on 6 bond lengths in graphene's holes (1.2% off on average; 4 are EXAFS fits of N-doped carbon powders) and on adatoms' sites and magnetism (5 of 6 right, but not Co's site).", "known_errors": "The search can miss a lower path or minimum. A second one, with other random starts and twice the effort, moved 5 of 58 random cases' barriers by over 0.1 eV: one down by 0.4 eV (53%), and four up by 8 to 14%. Another learned potential led DFT to a barrier over 0.1 eV lower in 2 of 27 (by 4 to 5%), and to such a deeper minimum in 1 of 28 (by 7% of its binding). Cells about twice as large moved 10 barriers by 0.05 eV on average (1.5% of their mean, but 45% of the smallest), and their binding energies by up to 7%, though the cases that depend most on the k-mesh weren't among them. In 4 cases VASP, on the same structures, differed by up to 0.02 eV in the barrier (at most 8%) and up to 0.13 eV in the binding energy (29% of that one).", "definitions": "A minimum counts if the guest has pulled none of the sheet's atoms from its place and lies within 3.2 Å of the defect's axis, or else only where no other was found. A landing is the lowest such one that an atom dropped from that side relaxed into, which can lie within the sheet, or at which the proposed paths stopped at over 2.1 Å from the middle on that side, if the way from there has the same top. A barrier is the path's top over that landing, so it leaves out the energy to get away again afterwards. The binding energy is the free atom's and the empty sheet's, less that of the deepest minimum that counts, which needn't lie on the path. A height is over the sheet's middle plane, as that lies about the atom. The solid metal is fcc Rh.", "empty_sheet": {"cell": "W27S53", "unstrained_lattice_constant_A": 3.17, "faces_are_alike": false, "widest_straight_channel_radius_to_the_nuclei_A": 1.76, "cell_moment_muB": {"r²SCAN+rVV10": 0.0, "HSE06+rVV10": 0.0, "rev-vdW-DF2": 0.0, "RPBE": 0.0}, "highest_filled_and_lowest_empty_level_from_the_upper_vacuum_eV": {"r²SCAN+rVV10": [-5.93, -4.42], "HSE06+rVV10": [-6.2, -4.24]}, "about": "This is the lowest form that was found from starts near the plain cut. One whose atoms have hopped to other sites could be lower.", "largest_move_as_the_opening_relaxed_A": 0.14}, "free_atom_moment_muB": {"r²SCAN+rVV10": 3.0, "HSE06+rVV10": 3.0, "rev-vdW-DF2": 3.0, "RPBE": 3.0}, "energies": {"barrier_from_above_eV": {"r²SCAN+rVV10": 5.66, "HSE06+rVV10": 5.93, "rev-vdW-DF2": 5.45, "RPBE": 5.74}, "barrier_from_below_eV": {"r²SCAN+rVV10": 3.63, "HSE06+rVV10": 3.78, "rev-vdW-DF2": 3.49, "RPBE": 3.95}, "binding_energy_eV": {"r²SCAN+rVV10": 4.77, "HSE06+rVV10": 4.58, "rev-vdW-DF2": 5.01, "RPBE": 3.91}, "top_over_the_free_atom_eV": {"r²SCAN+rVV10": 0.88, "HSE06+rVV10": 1.35, "rev-vdW-DF2": 0.44, "RPBE": 1.83}, "deepest_minimum_over_the_solid_metal_eV": {"r²SCAN+rVV10": 1.01}, "top_over_the_solid_metal_eV": {"r²SCAN+rVV10": 6.67}, "deepest_minimum_over_an_adatom_on_the_perfect_sheet_eV": {"r²SCAN+rVV10": -2.1, "HSE06+rVV10": -2.2, "rev-vdW-DF2": -2.02, "RPBE": -1.87}, "top_over_an_adatom_on_the_perfect_sheet_eV": {"r²SCAN+rVV10": 3.55, "HSE06+rVV10": 3.73, "rev-vdW-DF2": 3.43, "RPBE": 3.88}}, "agreement": {"barrier_from_above": "The 4 functionals span 0.48 eV (8% of r²SCAN+rVV10's value), and agree on the sign.", "binding_energy": "The 4 functionals span 1.10 eV (23% of r²SCAN+rVV10's value), and agree on the sign.", "top_over_the_free_atom": "The 4 functionals span 1.39 eV (158% of r²SCAN+rVV10's value), and agree on the sign."}, "rates": {"about": "log₁₀ of the passages a second of an atom at the upper landing, by Arrhenius's law with an assumed, and not calculated, attempt frequency of 10¹³ per second. It leaves out getting away on the far side, and the atom's leaving by easier ways.", "at_100_C": {"r²SCAN+rVV10": -63.4, "HSE06+rVV10": -67.1, "rev-vdW-DF2": -60.6, "RPBE": -64.5, "spread_in_decades": 6.5}, "at_400_C": {"r²SCAN+rVV10": -29.4, "HSE06+rVV10": -31.4, "rev-vdW-DF2": -27.8, "RPBE": -30.0, "spread_in_decades": 3.6}}, "landing_from_above": {"height_A": 1.89, "nearest_neighbours_A": {"W": [2.56, 2.63, 2.64]}, "guest_hirshfeld_moment_muB": 0.78, "guest_bader_charge_e": -0.15, "largest_move_of_a_sheet_atom_A": 0.07, "cell_moment_muB": {"r²SCAN+rVV10": 1.0, "HSE06+rVV10": 1.0, "rev-vdW-DF2": 1.0, "RPBE": 1.0}, "highest_filled_and_lowest_empty_level_from_the_upper_vacuum_eV": {"r²SCAN+rVV10": [-5.52, -4.95], "HSE06+rVV10": [-6.01, -4.3]}}, "landing_from_below": {"height_A": -2.73, "nearest_neighbours_A": {"S": [2.24, 2.24, 2.29], "W": [2.71]}, "guest_hirshfeld_moment_muB": 0.75, "guest_bader_charge_e": 0.27, "largest_move_of_a_sheet_atom_A": 0.18, "cell_moment_muB": {"r²SCAN+rVV10": 1.0, "HSE06+rVV10": 1.0, "rev-vdW-DF2": 1.0, "RPBE": 1.0}, "highest_filled_and_lowest_empty_level_from_the_upper_vacuum_eV": {"r²SCAN+rVV10": [-5.51, -5.02], "HSE06+rVV10": [-5.81, -4.53]}}, "top_of_the_path": {"height_A": -0.05, "nearest_neighbours_A": {"W": [2.24, 2.47, 2.47], "S": [2.33]}, "guest_hirshfeld_moment_muB": 0.25, "guest_bader_charge_e": -0.33, "sheet_bonds_opened": ["S–W from 2.38 to 4.31 Å"], "sheet_bonds_made": ["S–W from 4.08 to 2.76 Å"], "largest_move_of_a_sheet_atom_A": 1.35, "cell_moment_muB": {"r²SCAN+rVV10": 1.0, "HSE06+rVV10": 1.0, "rev-vdW-DF2": 1.0, "RPBE": 1.0}, "highest_filled_and_lowest_empty_level_from_the_upper_vacuum_eV": {"r²SCAN+rVV10": [-5.22, -4.84], "HSE06+rVV10": [-5.46, -4.7]}, "energy_of_bending_the_sheet_alone_eV": 6.76}, "path": {"about": "From above to below, in r²SCAN+rVV10, without the finer mesh. Energies count from the landing from above, and the images' include the smearing's entropy.", "steps": [{"minimum_eV": 0.0, "height_A": 1.89, "nearest_neighbours_A": {"W": [2.56, 2.63, 2.64]}}, {"hop": "climbed", "top_eV": 5.58, "images_height_A": [1.89, 1.38, 0.74, -0.05, -0.66, -1.23, -1.79, -2.5, -2.73], "images_eV": [0.0, 1.54, 4.38, 5.58, 4.79, 4.97, 4.67, 3.1, 2.02], "images_cell_moment_muB": [1.0, 1.0, 1.0, 1.0, 1.0, 1.0, 1.0, 1.0, 1.0], "its_dips_relaxed": [{"minimum_eV": 4.79, "height_A": -0.66, "nearest_neighbours_A": {"W": [2.25, 2.71, 2.73], "S": [2.34, 2.38, 2.39]}}]}, {"minimum_eV": 2.02, "height_A": -2.73, "nearest_neighbours_A": {"S": [2.24, 2.24, 2.29], "W": [2.71]}}], "crosses_this_far_from_the_axis_A": 0.7}, "structures": {"about": "Cartesian positions in Å, from r²SCAN+rVV10, of the guest and of 24 of the sheet's atoms about its way.", "cell": [[14.265, 8.236, 0.0], [-14.265, 8.236, 0.0], [0.0, 0.0, 17.0]], "empty": ["W 3.14 -1.81 -0.03", "W 1.51 0.87 -0.09", "S 3.07 0.00 1.52", "S 3.16 0.02 -1.60", "W 4.73 0.92 0.00", "W -1.51 0.87 -0.09", "S 0.00 0.00 -1.70", "S -1.54 2.66 1.52", "S -1.60 2.73 -1.60", "W 0.00 3.63 -0.03", "S 1.54 2.66 1.52", "S 1.60 2.73 -1.60", "W 3.16 3.64 0.00", "W -1.57 -4.56 0.00", "W -3.14 -1.81 -0.03", "S -1.54 -2.66 1.52", "S -1.56 -2.75 -1.60", "W 1.57 -4.56 0.00", "W 0.00 -1.75 -0.09", "S 1.54 -2.66 1.52", "S 1.56 -2.75 -1.60", "W -4.73 0.92 0.01", "S -3.07 0.00 1.52", "S -3.16 0.02 -1.60"], "landing_from_above": ["Rh 0.00 -0.07 1.82", "W 3.17 -1.82 -0.03", "W 1.58 0.89 -0.06", "S 3.12 -0.01 1.53", "S 3.19 0.01 -1.60", "W 4.75 0.91 0.00", "W -1.57 0.89 -0.06", "S 0.00 0.01 -1.64", "S -1.55 2.68 1.54", "S -1.59 2.75 -1.59", "W 0.00 3.64 -0.01", "S 1.55 2.68 1.54", "S 1.59 2.75 -1.59", "W 3.16 3.65 0.01", "W -1.58 -4.56 0.00", "W -3.17 -1.82 -0.03", "S -1.57 -2.67 1.53", "S -1.59 -2.76 -1.60", "W 1.58 -4.56 0.01", "W 0.00 -1.79 -0.08", "S 1.56 -2.66 1.53", "S 1.59 -2.76 -1.60", "W -4.75 0.91 0.00", "S -3.12 -0.01 1.53", "S -3.19 0.00 -1.60"], "landing_from_below": ["Rh 0.00 -1.95 -2.86", "W 3.18 -1.80 -0.04", "W 1.54 0.85 -0.10", "S 3.07 0.00 1.53", "S 3.19 0.02 -1.61", "W 4.74 0.92 0.01", "W -1.54 0.85 -0.10", "S 0.00 0.07 -1.77", "S -1.53 2.64 1.51", "S -1.61 2.73 -1.60", "W 0.00 3.62 -0.03", "S 1.53 2.64 1.51", "S 1.61 2.73 -1.60", "W 3.16 3.64 0.01", "W -1.58 -4.56 -0.02", "W -3.18 -1.80 -0.04", "S -1.52 -2.64 1.46", "S -1.72 -2.79 -1.69", "W 1.58 -4.56 -0.02", "W 0.00 -1.74 -0.16", "S 1.52 -2.63 1.46", "S 1.72 -2.79 -1.69", "W -4.74 0.92 0.01", "S -3.07 0.00 1.53", "S -3.20 0.02 -1.61"], "top_of_the_path": ["Rh 0.00 -0.73 -0.03", "W 3.19 -1.85 0.08", "W 1.59 1.14 -0.31", "S 3.00 0.09 1.43", "S 3.16 -0.05 -1.65", "W 4.70 0.92 -0.07", "W -1.59 1.14 -0.31", "S 0.00 0.48 -2.03", "S -1.53 2.77 1.40", "S -1.65 2.98 -1.76", "W 0.00 3.76 -0.15", "S 1.53 2.77 1.40", "S 1.65 2.98 -1.76", "W 3.18 3.74 -0.08", "W -1.84 -4.71 0.17", "W -3.19 -1.85 0.08", "S -1.98 -2.93 1.91", "S -1.53 -2.84 -1.28", "W 1.84 -4.71 0.17", "W 0.00 -2.84 0.71", "S 1.98 -2.93 1.91", "S 1.53 -2.84 -1.28", "W -4.70 0.92 -0.07", "S -3.00 0.09 1.43", "S -3.16 -0.05 -1.65"]}, "run_times": ["relaxation with r²SCAN+rVV10 in our DFT code (3 atoms): 5 s on 8 vCPUs (AMD EPYC).", "starting structures, relaxed by the learned potential PET-MAD-S 1.6 (80 atoms): 53 s on 4 vCPUs (AMD EPYC).", "r²SCAN+rVV10 relaxations in our DFT code, with searches for lower electronic states, 20 runs (80 to 81 atoms): 63 to 399 s each on 16 vCPUs (AMD EPYC, Intel Xeon).", "a search for resting places and paths, by the learned potential PET-MAD-S 1.6 (81 atoms): 1,908 s on 8 vCPUs (AMD EPYC).", "r²SCAN+rVV10 climbing elastic band in our DFT code, with a search for lower electronic states at its top (81 atoms): 1,618 s on 16 vCPUs (AMD EPYC).", "single points in our DFT code, with searches for lower electronic states, by r²SCAN+rVV10, rev-vdW-DF2, RPBE, 5 runs (1 to 81 atoms): 60 to 756 s each on 16 vCPUs (AMD EPYC, Intel Xeon).", "HSE06+rVV10 single point in our DFT code, started from r²SCAN+rVV10's, with searches for lower electronic states, 5 runs (1 to 81 atoms): 14 to 56 s each on one H200.", "single points in our DFT code, with searches for lower electronic states, by r²SCAN+rVV10 (80 atoms): 341 s on 16 vCPUs (Intel Xeon).", "r²SCAN+rVV10 relaxation of the solid metal in our DFT code (1 atoms): 10 s on 8 vCPUs (AMD EPYC)."]}